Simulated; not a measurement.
{"formula": "SrCu2In5", "space_group": "Immm", "property": "electric field gradients and quadrupole couplings", "method": {"name": "r²SCAN", "program": "dft", "known_error": "In our tests on 74 crystals, 83 quadrupole couplings of various elements lay typically 10% from the measured ones, and within 25% four times in five, though small ones can be far off."}, "notes": ["The gradients are for atoms at rest. Vzz is the tensor's principal value of largest size. A coupling is the size of eQVzz/h, for the isotope's tabulated quadrupole moment Q (Stone, IAEA, INDC(NDS)-0833, 2021). A site's number counts its element's sites in the structure's order.", "Spin–orbit coupling is left out, which can move the gradients at and beside In. In our tests it moved some heavy elements' by next to nothing, and Bi's in Bi₂Se₃ by over half.", "At Sr, In1 and In2, a coarser mesh of k-points may change the gradient by up to a quarter, or by 0.04 × 10²¹ V/m² where it is small."], "caution": "Some of these results are doubtful; see the notes after them.", "values": {"sites": {"Sr": {"Vzz_1e21_V_per_m2": 2.12, "asymmetry": 0.47, "isotope": "87Sr", "quadrupole_coupling_size_MHz": 15.6, "highest_NQR_line_MHz": 2.56}, "Cu": {"Vzz_1e21_V_per_m2": 1.1, "asymmetry": 0.21, "Vzz_axis": "along a", "isotope": "63Cu", "quadrupole_coupling_size_MHz": 5.84, "highest_NQR_line_MHz": 2.94}, "In1": {"Vzz_1e21_V_per_m2": -12.0, "asymmetry": 0.39, "isotope": "115In", "quadrupole_coupling_size_MHz": 223, "highest_NQR_line_MHz": 36.7}, "In2": {"Vzz_1e21_V_per_m2": -8.7, "asymmetry": 0.37, "isotope": "115In", "quadrupole_coupling_size_MHz": 162, "highest_NQR_line_MHz": 26.8}}}, "structure": {"cell": {"a": 4.387, "b": 7.784, "c": 10.741}, "sites": [["Sr", "2a", 0, 0, 0], ["Cu", "4j", 0.5, 0, 0.2568], ["In", "2d", 0.5, 0, 0.5], ["In", "8l", 0, 0.1961, 0.347]], "relaxed_in": "r²SCAN", "starting_structure": "a guess, made by putting other elements into a known structure and scaling its cell"}, "ground_state": {"method": "r²SCAN", "program": "dft", "energy_above_hull_meV_per_atom": 22, "magnetic_order": "none"}, "notes_on_the_results": {"notes": ["At Cu, a coarser mesh of k-points changes the gradient by 6%.", "By Löwdin's projections, Cu's d orbitals hold 9.75 electrons, and dxy + dx²−y² − (dxz + dyz)/2 − dz² is 0.00, with z along the axis of Vzz. These counts move charge from anions to cations, so they compare only between sites with like neighbours, and to about 0.03 electron. A positive imbalance makes Vzz more positive, but uneven p orbitals, which aren't counted, often outweigh it."]}, "run_times": {"this_property": ["r²SCAN single point with electric field gradients, 2 runs (8 atoms): 17 s (2,304 k-points) and 17 s (1,080 k-points) on 16 vCPUs.", "r²SCAN single point (8 atoms, 540 k-points): 42 s on 4 vCPUs (Intel Xeon).", "Together these used 12 vCPU-minutes."]}}